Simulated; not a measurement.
{"material": "amorphous C₅₁H₄₉ at 2.168 g/cm³", "nominal_atomic_percent": {"C": 51.0, "H": 49.0}, "how_its_cells_were_made": "Learned potentials (NEPs) cooled 6 melts of about 151 atoms (starting temperature 4000 K) at 8.8 to 35 K/ps, at the stated density. Of several coolings of each, the amorphous one of lowest energy was annealed by the learned potential PET-MAD. The amorphous ones were 6 from NEP89. VASP, in r²SCAN+rVV10 without spin, then relaxed each glass's atoms at 0 K. Springs hindered gas molecules from forming while it was hot. The density is an input. So fast a quench leaves far more dangling bonds than a real film has, and the composition may really crystallise or unmix.", "cell": "Number 4 of 6. One cell's values scatter about the glass's.", "atoms_in_the_cell": {"C": 77, "H": 74}, "structure": {"method": "A learned potential's quench, last relaxed in r²SCAN+rVV10 by our DFT code.", "cubic_cell_side_angstrom": 9.148, "positions_angstrom": {"C": [[7.3, 4.58, 2.04], [1.03, 2.35, 4.68], [2.68, 4.41, 8.62], [2.03, 3.4, 6.51], [4.79, 6.53, 1.78], [3.3, 2.89, 4.35], [7.88, 2.7, 3.71], [8.86, 3.04, 4.77], [5.96, 8.14, 0.31], [3.44, 2.19, 1.31], [6.39, 1.65, 8.15], [3.65, 1.18, 2.36], [5.48, 5.88, 3.19], [8.93, 6.19, 4.69], [5.47, 3.07, 5.2], [7.93, 6.53, 3.62], [2.68, 6.24, 3.53], [1.12, 1.37, 5.91], [0.53, 5.3, 6.94], [2.2, 2.8, 1.21], [6.24, 3.91, 6.1], [0.54, 3.24, 8.44], [5.31, 1.45, 7.06], [6.85, 1.61, 1.38], [7.75, 8.76, 6.61], [1.06, 8.49, 7.17], [5.73, 0.16, 3.09], [5.34, 6.68, 4.47], [8.48, 2.82, 8.94], [1.3, 2.75, 2.26], [2.19, 8.33, 5.11], [4.61, 4.64, 3.33], [5.08, 0.18, 0.59], [1.14, 9.04, 5.81], [8.12, 2.36, 1.18], [1.8, 3.48, 9.15], [1.27, 1.67, 3.32], [3.71, 5.43, 6.57], [3.13, 7.59, 3.1], [0.43, 5.18, 1.56], [8.14, 3.38, 2.35], [5.76, 1.53, 0.4], [4.08, 7.78, 2.21], [4.55, 0.19, 7.36], [8.15, 5.36, 1.09], [0.63, 3.77, 7.0], [8.63, 3.36, 6.11], [2.52, 8.69, 3.74], [4.6, 0.02, 2.03], [3.96, 0.22, 8.73], [7.25, 2.95, 8.12], [0.13, 0.65, 3.15], [3.94, 6.57, 8.67], [3.38, 5.38, 0.22], [5.3, 0.47, 4.61], [5.77, 5.71, 8.47], [4.54, 3.62, 4.42], [4.68, 6.16, 7.46], [2.07, 3.42, 5.02], [6.8, 1.0, 2.56], [7.9, 1.2, 3.5], [1.27, 9.12, 0.91], [8.59, 6.0, 6.15], [5.69, 1.64, 5.55], [6.94, 5.43, 3.25], [2.21, 1.94, 6.76], [5.26, 6.81, 0.33], [0.41, 3.89, 2.4], [8.81, 8.65, 7.71], [3.06, 4.25, 7.21], [7.43, 3.4, 6.74], [3.26, 5.06, 2.78], [4.67, 2.61, 0.59], [8.58, 7.51, 8.65], [0.22, 8.89, 1.94], [2.49, 0.79, 3.2], [3.68, 5.56, 1.51]], "H": [[6.95, 4.76, 4.09], [6.38, 4.28, 1.56], [1.33, 7.44, 7.14], [4.99, 3.96, 2.56], [0.51, 5.65, 7.96], [1.81, 4.39, 4.63], [2.22, 0.1, 1.37], [1.46, 5.67, 6.52], [1.11, 5.2, 0.74], [7.61, 5.6, 6.33], [2.53, 4.29, 2.73], [7.92, 8.19, 5.71], [6.5, 8.28, 8.55], [0.33, 5.32, 4.38], [3.17, 1.62, 6.42], [0.48, 7.01, 4.65], [0.21, 1.54, 6.47], [1.93, 7.29, 5.2], [3.0, 6.23, 6.34], [7.67, 0.64, 6.32], [3.13, 8.37, 5.65], [4.32, 1.74, 3.02], [5.49, 5.99, 5.27], [0.47, 4.17, 3.47], [7.81, 6.38, 1.12], [7.88, 6.81, 8.26], [1.79, 8.96, 7.8], [8.48, 6.8, 2.74], [3.4, 1.14, 8.83], [3.23, 8.62, 8.91], [0.33, 9.11, 3.94], [3.92, 3.57, 7.27], [6.11, 7.39, 4.61], [4.41, 7.18, 4.67], [4.23, 0.31, 4.64], [6.7, 8.1, 1.11], [8.05, 5.01, 0.08], [5.69, 8.79, 5.19], [3.44, 1.89, 4.72], [8.38, 8.91, 1.5], [1.39, 8.22, 0.33], [4.11, 5.09, 5.63], [8.78, 0.44, 8.26], [0.35, 6.98, 8.88], [4.6, 2.24, 7.25], [5.52, 4.75, 8.89], [5.08, 3.45, 1.12], [3.0, 2.85, 3.34], [6.65, 3.68, 8.65], [3.76, 0.06, 6.65], [6.77, 1.65, 5.56], [6.78, 5.71, 8.12], [3.11, 7.25, 8.54], [0.73, 6.01, 2.17], [5.18, 8.48, 7.23], [8.93, 1.69, 1.43], [7.46, 7.46, 3.88], [5.54, 4.12, 6.91], [4.39, 3.03, 8.78], [5.09, 6.98, 6.89], [6.42, 4.87, 5.65], [8.56, 6.96, 6.58], [2.1, 1.66, 7.79], [6.79, 8.43, 6.96], [7.64, 0.71, 4.43], [2.88, 6.07, 4.57], [0.4, 7.88, 2.29], [1.1, 0.81, 0.24], [8.21, 7.85, 0.43], [0.23, 8.74, 5.33], [1.61, 6.21, 3.44], [6.2, 8.32, 3.15], [6.87, 2.95, 4.0], [7.09, 0.84, 8.11]]}}, "density": {"method": "It's an input.", "g_per_cm3": 2.17}, "pressure": {"method": "The static pressure at that density, in r²SCAN+rVV10 by our DFT code.", "known_error": "It was within 1.5 GPa of VASP's in 19 films. It depends on the quench, and isn't a prediction of a deposited film's stress.", "caution": "Some of these results are doubtful; see the notes after them.", "gpa": 23.5, "notes_on_the_results": {"caution": ["At this density the quenched network is strongly compressed, so the values below aren't those of a film that is free of stress."]}}, "thermal_conductivity": {"method": "Calculated by the harmonic theory of Allen and Feldman, in r²SCAN+rVV10 without spin, by our plane-wave PAW DFT code. That relaxed the cell's atoms again at its volume, to 0.003 eV/Å, and found its force constants by perturbation theory, at 500 eV and the k-point (¼, ¼, ¼). They were interpolated to 4×4×4 wavevectors. The long-ranged forces of the Born charges are left out in this cell, where the filled and empty levels at that k-point, which may be a defect's, lie within 0.5 eV, and the levels there are smeared by 0.05 eV. A mode's diffusivity sums its couplings to the others by the heat flux, and we gave that sum's delta function a Gaussian's standard deviation of 2.6 meV, which is four spacings of the lower half of the modes. The modes have Bose–Einstein statistics, and the structure is frozen at every temperature. Anharmonicity, the long free paths of sound waves, any electrons' heat and a film's interfaces are left out.", "known_error": "It failed its check, and can read far too low. For 17 films of silicon nitride, silicon and carbon at room temperature, it gave a median 0.7 of the measured value, and 0.4 to 1.0 for eight in ten. It told them apart no better than one constant does. Hydrogenated silicon came out at a third of the measured value, and a bulk diamond-like carbon at under a tenth. Three carbon films read 0.8 to 1.5 at room temperature, and 0.4 to 0.9 at 100 K.", "cautions": ["Some of these results are doubtful; see the notes after them."], "at_300_k_w_per_m_k": 1.31, "along_x_y_and_z_at_300_k_w_per_m_k": [1.41, 1.06, 1.45], "by_temperature_w_per_m_k": {"100 K": 0.386, "150 K": 0.661, "200 K": 0.909, "250 K": 1.12, "300 K": 1.31, "400 K": 1.59, "500 K": 1.8, "600 K": 1.94}, "notes_on_the_results": {"cautions": ["In this cell, halving or doubling the Gaussian changes the value at 100 K by 13%."]}}, "run_times": ["r²SCAN+rVV10 relaxation, perturbation theory and Allen–Feldman sums in our DFT code (151 atoms): 494 s on 16 vCPUs (AMD EPYC)."]}